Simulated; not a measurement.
{"formula": "TaPtGa", "space_group": "P6_3/mmc", "property": "orbital make-up of the electronic states", "method": {"name": "r²SCAN, with Löwdin's projections of the states", "program": "our DFT code", "known_error": "In our tests on 61 crystals, our DFT code and VASP agreed within 0.05 eV on a centre and 1 point on a share nine times in ten, but another choice of orbitals often changes a share by 10 to 60% of itself, and typically moves a centre by 0.1 eV, or by 0.3 for an early metal's d and 0.7 for a metal's p."}, "notes": ["Our DFT code projects the states on free atoms' orbitals, made orthogonal by Löwdin's method, and our own script averages over energy, so counts and shares are approximate.", "A shell's centre is the mean energy of the middle 80% of its filled states, over all its element's atoms, and its marks are the means around their 10% and 90% points. Its count includes its share of the bonds, so a formally empty shell has one too.", "Energies are from the Fermi level, and states are counted down to −12 eV, or −17 for Ta 5d, Ga 4s and Ga 4p. A shell may have gaps between its marks, so its centre is a mean and needn't be a level. Weight in a distant band can pull a mark far out, and the centre too.", "Densities of states are of both spins, and are converged to about 5%, except beside narrow peaks and in dips. Those at the Fermi level are averaged over about 0.1 eV, so beside a steep edge they take in its tail.", "The rest of the states lies in shells that aren't named, such as most elements' outer s, or in no orbital, as between the atoms. Most metals' empty p shells aren't projected on, so their neighbours' counts and shares take in part of that weight.", "These states are calculated without spin–orbit coupling, which would split Pt 5d and Ta 5d."], "values": {"filled_shells": {"Ta 5d": {"electrons_per_atom": 3.9, "centre_eV": -2.97, "lower_mark_eV": -6.8, "upper_mark_eV": -0.4}, "Pt 5d": {"electrons_per_atom": 8.8, "centre_eV": -4.43, "lower_mark_eV": -6.2, "upper_mark_eV": -2.3}, "Ga 4s": {"electrons_per_atom": 1.1, "centre_eV": -7.93, "lower_mark_eV": -10.1, "upper_mark_eV": -2.7}, "Ga 4p": {"electrons_per_atom": 2.5, "centre_eV": -4.16, "lower_mark_eV": -7.6, "upper_mark_eV": -1.0}}, "states_at_the_fermi_level_per_eV_per_atom": 0.62, "mean_states_per_eV_per_atom_in_ranges_from_the_fermi_level": {"−1.5 to 0 eV": 0.52, "−0.3 to 0 eV": 0.56, "0 to 0.3 eV": 0.59, "0 to 1.5 eV": 0.63}, "shares_at_the_fermi_level_percent": {"Ta 5d": 59, "Pt 5d": 19, "Ga 4p": 13, "Ga 4s": 1, "the rest": 8}, "states_at_the_fermi_level_per_eV_per_atom_of_its_element": {"Ta 5d": 1.1, "Pt 5d": 0.35, "Ga 4s": 0.021, "Ga 4p": 0.23}}, "structure": {"cell": {"a": 4.396, "c": 5.637}, "sites": [["Ta", "2a", 0, 0, 0], ["Pt", "2c", "1/3", "2/3", 0.25], ["Ga", "2d", "1/3", "2/3", 0.75]], "relaxed_in": "r²SCAN", "starting_structure": "a calculated one from the Alexandria database"}, "ground_state": {"method": "r²SCAN", "program": "our DFT code", "energy_above_hull_meV_per_atom": 131, "magnetic_order": "none"}, "notes_on_the_results": {"notes": ["Within 1.5 eV of the Fermi level the density of states, per eV and atom and averaged over about 0.1 eV, is highest (0.79) at +1.45 eV. Within 1.5 eV of the Fermi level it is lowest (0.39) at +0.40 eV.", "The remaining notes are on the crystal's structure and ground state.", "The crystal lies 131 meV per atom above another structure of this formula, one from OQMD in space group F-43m."]}, "run_times": {"this_property": ["Our DFT code, r²SCAN single point with density of states (6 atoms, 567 k-points, 3,468-point k-mesh for the density of states): 43 s on 4 vCPUs (Intel Xeon)."]}}